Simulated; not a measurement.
{"formula": "Sm3Ir2Si2", "space_group": "Cmcm", "property": "orbital make-up of the electronic states", "method": {"name": "r²SCAN, with Löwdin's projections of the states", "program": "our DFT code", "known_error": "In our tests on 61 crystals, our DFT code and VASP agreed within 0.05 eV on a centre and 1 point on a share nine times in ten, but another choice of orbitals often changes a share by 10 to 60% of itself, and typically moves a centre by 0.1 eV, or by 0.3 for an early metal's d and 0.7 for a metal's p."}, "notes": ["Our DFT code projects the states on free atoms' orbitals, made orthogonal by Löwdin's method, and our own script averages over energy, so counts and shares are approximate.", "A shell's centre is the mean energy of the middle 80% of its filled states, over all its element's atoms, and its marks are the means around their 10% and 90% points. Its count includes its share of the bonds, so a formally empty shell has one too.", "Energies are from the Fermi level, and states are counted down to −12 eV, or −17 for Sm 5d and Si 3p. A shell may have gaps between its marks, so its centre is a mean and needn't be a level. Weight in a distant band can pull a mark far out, and the centre too.", "Densities of states are of both spins, and are converged to about 5%, except beside narrow peaks and in dips. Those at the Fermi level are averaged over about 0.1 eV, so beside a steep edge they take in its tail.", "The rest of the states lies in shells that aren't named, such as most elements' outer s, or in no orbital, as between the atoms. Most metals' empty p shells aren't projected on, so their neighbours' counts and shares take in part of that weight.", "The d shell of Sm is wide enough to take in part of the neighbours' states, so its weight in the filled states and at the Fermi level can be too high.", "These states are calculated without spin–orbit coupling, which would split Ir 5d.", "The remaining notes are on the crystal's structure and ground state.", "Sm is calculated as trivalent, with its 4f electrons held in the core, so their moment and levels are left out. Its PAW file is pslibrary's, regenerated with an added f projector that was set by agreement with VASP.", "The ground state's values with spin–orbit coupling are our DFT code's without it, plus the changes that VASP finds in r²SCAN, since our DFT code can't add it with our PAW files that hold 4f electrons in the core."], "values": {"filled_shells": {"Sm 5d": {"electrons_per_atom": 2.2, "centre_eV": -2.31, "lower_mark_eV": -5.8, "upper_mark_eV": -0.4}, "Ir 5d": {"electrons_per_atom": 8.0, "centre_eV": -2.9, "lower_mark_eV": -4.6, "upper_mark_eV": -1.5}, "Si 3p": {"electrons_per_atom": 2.9, "centre_eV": -3.28, "lower_mark_eV": -5.9, "upper_mark_eV": -0.7}}, "states_at_the_fermi_level_per_eV_per_atom": 0.43, "mean_states_per_eV_per_atom_in_ranges_from_the_fermi_level": {"−1.5 to 0 eV": 0.63, "−0.3 to 0 eV": 0.5, "0 to 0.3 eV": 0.43, "0 to 1.5 eV": 0.65}, "shares_at_the_fermi_level_percent": {"Sm 5d": 54, "Ir 5d": 17, "Si 3p": 14, "the rest": 15}, "states_at_the_fermi_level_per_eV_per_atom_of_its_element": {"Sm 5d": 0.54, "Ir 5d": 0.26, "Si 3p": 0.21}}, "structure": {"cell": {"a": 4.12, "b": 10.602, "c": 13.329}, "sites": [["Sm", "4c", 0, 0.02, 0.25], ["Sm", "8f", 0, 0.271, 0.6044], ["Ir", "4a", 0, 0, 0], ["Ir", "4c", 0, 0.3187, 0.25], ["Si", "8f", 0, 0.4408, 0.0879]], "relaxed_in": "r²SCAN", "starting_structure": "a measured one from the Crystallography Open Database"}, "ground_state": {"method": "r²SCAN", "program": "our DFT code", "energy_above_hull_meV_per_atom": 0, "magnetic_order_without_4f_moments": "none"}, "notes_on_the_results": {"notes": ["Within 1.5 eV of the Fermi level the density of states, per eV and atom and averaged over about 0.1 eV, is highest (0.87) at the upper end of that range. Within 1.5 eV of the Fermi level it is lowest (0.42) at +0.05 eV."]}, "run_times": {"this_property": ["Our DFT code, r²SCAN single point with density of states (14 atoms, 243 k-points, 1,445-point k-mesh for the density of states): 42 s on 16 vCPUs (AMD EPYC)."]}}